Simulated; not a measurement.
{"formula": "BePo", "space_group": "F-43m", "property": "lattice thermal conductivity", "of": {"temperature_K": 600}, "method": {"name": "the phonons' Boltzmann equation with three-phonon, four-phonon and isotope scattering, and wave-like tunnelling between branches, on forces from r²SCAN", "program": "The DFT code, phono3py 4.13 and FourPhonon 1.3, with our own scripts for the force constants", "known_error": "In our test of r²SCAN near 300 K on 44 crystals that are bonded in three dimensions, it lay typically 13% above single crystals' measured values and 50% above polycrystals', and one in ten was off by a factor of 2."}, "notes": ["The conductivity is a mean over directions, for the perfect lattice as it is at 0 K, whether or not that survives to this temperature.", "The force constants were fitted to the forces in 76 randomly displaced supercells, with Born charges found by perturbation theory with r²SCAN.", "The strongest bonds set the cubic forces' share, which says little of a loosely held atom.", "The carriers' medians are weighted by the heat that each mode carries, and that of the free path needn't be the product of the other two. These medians follow whichever modes still carry the heat, so more scattering can raise them.", "Branches are counted from the lowest at each wavevector.", "The phonons' mesh has 9,261 wavevectors, and a listed mode's share of the heat is that of all its equivalent wavevectors together. The modes nearest Γ also stand for the longer waves that the mesh misses, so their shares, and those of the lowest frequencies, depend on the mesh. The four-phonon rates are sampled at random, so the lifetime and share of a mode that is scattered mostly that way can be far off.", "Tunnelling between branches is in the conductivity, and is left out of the shares of the heat and of the medians.", "The grains' walls are taken to scatter every phonon.", "Po is taken as one isotope, and the defects that radioactive decay leaves in a real crystal, which lower its conductivity, are left out.", "Wavevectors q are in the reciprocal axes of the conventional cell.", "The vibrations are calculated without spin–orbit coupling, which can shift them with such heavy atoms.", "The remaining notes are on the crystal's structure and ground state.", "Nearly all the compounds of Po from which the hull is built are copies of like elements' compounds, so a missing competing phase is likelier than usual.", "Without spin–orbit coupling, the gap in r²SCAN of a compound of Pb, Bi or Po can be far wider than the real one, as it is in PbTe and Bi₂Te₃.", "With spin–orbit coupling a gap in r²SCAN is usually too narrow, so it needn't be nearer the real one than the gap without."], "structure": {"cell": {"a": 5.87}, "sites": [["Be", "4a", 0, 0, 0], ["Po", "4c", 0.25, 0.25, 0.25]], "relaxed_in": "r²SCAN", "starting_structure": "a calculated one from the Materials Cloud three-dimensional crystals database, as copied in the data set Massive Atomic Diversity"}, "values": {"conductivity_W_per_m_K": 19, "isotopically_pure_conductivity_W_per_m_K": 19, "conductivity_in_100_nm_grains_W_per_m_K": 9.7, "frequency_below_which_heat_is_carried_in_100_nm_grains_cm-1": {"50%": 67, "90%": 98}, "percent_of_heat_by_the_lowest_three_branches_in_100_nm_grains": 98, "lattice_thermal_diffusivity_mm2_per_s": 12, "isochoric_heat_capacity_MJ_per_m3_K": 1.57, "heat_carriers": {"median_free_path_nm": 61, "median_speed_km_per_s": 1.8, "median_lifetime_ps": 35, "percent_of_heat_capacity_that_carries_half_the_heat": 5.4}, "frequency_below_which_heat_is_carried_cm-1": {"50%": 54, "90%": 92}, "percent_of_heat_by_frequency_cm-1": {"0 to 20": 13, "20 to 40": 23, "40 to 60": 21, "60 to 80": 22, "80 to 100": 15, "100 to 120": 5, "over 120": 1}, "percent_of_heat_by_branch": {"1": 35, "2": 33, "3": 31, "4": 0, "5": 0, "6": 1}, "modes_that_carry_the_most_heat": [{"branch": 3, "at": "q = (2/21, 0, 0)", "equivalent_wavevectors": 6, "frequency_cm-1": 18, "speed_km_per_s": 3.4, "lifetime_ps": 610, "percent_of_heat": 3.3}, {"branch": 3, "at": "q = (1/7, 1/21, 1/21)", "equivalent_wavevectors": 24, "frequency_cm-1": 32, "speed_km_per_s": 3.5, "lifetime_ps": 150, "percent_of_heat": 2.8}, {"branch": 3, "at": "q = (2/21, 2/21, 0)", "equivalent_wavevectors": 12, "frequency_cm-1": 28, "speed_km_per_s": 3.5, "lifetime_ps": 220, "percent_of_heat": 2.2}, {"branch": 3, "at": "q = (1/21, 1/21, 1/21)", "equivalent_wavevectors": 8, "frequency_cm-1": 18, "speed_km_per_s": 3.9, "lifetime_ps": 200, "percent_of_heat": 2.1}, {"branch": 1, "at": "q = (2/21, 2/21, 0)", "equivalent_wavevectors": 12, "frequency_cm-1": 14, "speed_km_per_s": 1.8, "lifetime_ps": 660, "percent_of_heat": 1.7}, {"branch": 1, "at": "q = (5/21, 1/7, 1/21)", "equivalent_wavevectors": 48, "frequency_cm-1": 30, "speed_km_per_s": 1.9, "lifetime_ps": 150, "percent_of_heat": 1.5}, {"branch": 1, "at": "q = (1/21, 1/21, 1/21)", "equivalent_wavevectors": 8, "frequency_cm-1": 10, "speed_km_per_s": 2.0, "lifetime_ps": 500, "percent_of_heat": 1.4}, {"branch": 2, "at": "q = (1/21, 1/21, 1/21)", "equivalent_wavevectors": 8, "frequency_cm-1": 10, "speed_km_per_s": 2.0, "lifetime_ps": 500, "percent_of_heat": 1.4}], "heat_capacity_weighted_anharmonic_linewidth_percent_of_frequency": 1.7, "cubic_forces_at_classical_thermal_displacements_percent_of_harmonic": 25, "four_phonon_percent_of_heat_carrying_phonons_scattering": 19, "tunnelling_percent_of_conductivity": 1}, "ground_state": {"method": "r²SCAN", "program": "dft", "energy_above_hull_meV_per_atom": 0, "magnetic_order": "none"}, "notes_on_the_results": {"notes": ["The conductivity would be 33% higher without four-phonon scattering, and 8% lower in the relaxation-time approximation.", "Our own correction for the longest sound waves, which phono3py's mesh samples poorly, gives 5% of the conductivity.", "By the fitted force constants, the lowest optical mode at Γ is 424 cm⁻¹, with 96% of its kinetic energy on Be; and the lowest mode of the waves that double the cell, at L, is 51 cm⁻¹, moving the atoms mostly across the wavevector, with 96% of its kinetic energy on Po. A mode can be low because its atoms are heavy, so these shares needn't show which atom is held most loosely.", "A separate calculation of its harmonic spectrum, by frozen waves, found no imaginary mode at its own wavevectors."]}, "run_times": {"this_property": ["Drawing of randomly displaced supercells: 1 s on 4 vCPUs (AMD EPYC).", "r²SCAN single point, 70 runs: from 9 s (18 atoms, 12 k-points) to 74 s (32 atoms, 9 k-points) on 4 vCPUs, summing to 35 min.", "r²SCAN single point, 10 runs: from 9 s (26 atoms, 18 k-points) to 59 s (30 atoms, 32 k-points) on 16 vCPUs, summing to 3.1 min.", "r²SCAN DFPT permittivity and Born charges with their ground state (2 atoms, 7×7×7 k-mesh, 8×8×8 k-mesh for the field's response in a reduced basis, 12×12×12 k-mesh for the sum of the electric susceptibility): 19 s on 4 vCPUs (Intel Xeon 6975P-C).", "phono3py and FourPhonon, phonon Boltzmann transport with three-phonon scattering and randomly sampled four-phonon processes, after a fit of force constants to given forces (2 atoms, 9,261 three-phonon q-points): 91 s on 16 vCPUs (AMD EPYC).", "Together these used 3.6 vCPU-hours."]}}